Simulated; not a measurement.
{"formula": "La2Ni3RuP4", "space_group": "P-4m2", "property": "magnetic moments under pressure", "method": {"name": "r²SCAN, from cells of slightly less and more volume with the shape and atoms relaxed, at 0 K", "program": "dft", "known_error": "In our tests of r²SCAN on three strongly magnetic metals, the net moment's fall with pressure was within 12% of the measured one in two of them, but three times too small in YFe₂, and in 29 crystals whose d ln m/d ln V was 1 or more, another meta-GGA found no magnetic order in half, and typically differed by a factor of two in the rest."}, "caution": "The crystal's structure or ground state is in some doubt; see the notes after the results.", "structure": {"cell": {"a": 4.085, "c": 9.446}, "sites": [["La", "2g", 0, 0.5, 0.2594], ["Ni", "1a", 0, 0, 0], ["Ni", "2g", 0, 0.5, 0.6081], ["Ru", "1b", 0.5, 0.5, 0], ["P", "1c", 0.5, 0.5, 0.5], ["P", "1d", 0, 0, 0.5], ["P", "2g", 0, 0.5, 0.8669]], "relaxed_in": "r²SCAN", "starting_structure": "a calculated one from the Alexandria database"}, "values": {"log_moment_slope_with_log_volume": 2.03, "hydrostatic_bulk_modulus_GPa": 141}, "ground_state": {"method": "r²SCAN", "program": "dft", "energy_above_hull_meV_per_atom": 61, "magnetic_order": "ferromagnetic", "kind_of_order_is_decided_in_this_method": false}, "notes_on_the_results": {"notes": ["With 2% less and more volume (steps of 0.02 in ln V), and the shape and atoms relaxed, in the same magnetic order, the pressure changes by +2.97 and −2.68 GPa, which is a bulk modulus of 141 GPa. Each 1% of volume changes a by 0.32% and c by 0.36%.", "The integral of the spin density's size, which is 0.09 μB per atom, changes by −3.92% when squeezed and by +4.22% when stretched, so d ln m/d ln V is 2.03. The net moment changes by −0.023 and +0.026 μB per formula unit.", "The remaining notes are on the crystal's structure and ground state.", "The magnetic order is undecided, since the lowest states are too close to rank with confidence. DFT often gives a metal weak moments that the real one lacks, so this one's may not be real."]}, "run_times": {"this_property": ["r²SCAN relaxation in a fixed cell, 5 runs (10 atoms, 576 k-points, spin-polarised): from 38 s (4 steps) to 74 s (2 steps) on 16 vCPUs, summing to 4.2 min."]}}